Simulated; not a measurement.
{"title": "SiCl₃* → SiCl₂* + Cl*, at the two atoms of one dimer (Si–SiCl₃ and Si–Cl) on Si₀.₅Ge₀.₅(001)-2×1, strained to the lattice of Si (−2.0%)", "sort": "decomposition of an adsorbed fragment", "process": "epitaxy on Si₀.₅Ge₀.₅ from the vapour, or its doping, pretreatment or contamination", "equation": "SiCl₃* → SiCl₂* + Cl*", "surface": "Si₀.₅Ge₀.₅(001)-2×1, strained to the lattice of Si (−2.0%): rows of dimers, eight to a cell. It is clean but for the reacting site. The site is the two atoms of one dimer (Si and Si), of which the first bears SiCl₃ and the second Cl. In the equation, * marks a group on the surface.", "series": [{"series": "decomposition of an adsorbed fragment, as the reaction changes (crystal: Si₀.₅Ge₀.₅; face: (001)-2×1; cover of the other sites: none; site: the two atoms of one dimer; other atom's group: Cl; strain: that of growth on Si)", "what_changes": "the reaction", "here": "SiCl₃* → SiCl₂* + Cl*, at the two atoms of one dimer (Si–SiCl₃ and Si–Cl)"}, {"series": "decomposition of an adsorbed fragment, as the crystal changes (reaction: SiCl₃* → SiCl₂* + Cl*; face: (001)-2×1; cover of the other sites: none; other atom's group: Cl; strain: that of growth on Si; at the two atoms of one dimer (Si–SiCl₃ and Si–Cl))", "what_changes": "the crystal", "here": "Si₀.₅Ge₀.₅"}], "method": {"slab": "The slab has 7 atomic layers, and was built, before its strain, at the weighted mean of the r²SCAN+rVV10 lattice constants of Si and Ge. Its atoms are in one fixed random arrangement, apart from the site's, and other arrangements would give other values. Its lowest two layers are held, as is the underside's ending of H. The top's reconstruction and cover were chosen, and weren't tested against others. For this record DFT relaxed all but the 64 held atoms of the slab's 149 (Ge₅₅Si₅₈H₃₂Cl₄), in a periodic cell of 15.37 by 15.37 Å at 90° (2.36 nm²) that is 25 Å high.", "dft": "Plane-wave PAW DFT in our DFT code, with a cutoff of 510 eV (around which the plane waves fade out), the single k-point (0.25, 0.25), Gaussian smearing of 0.02 eV and a dipole correction. Structures were converged on r²SCAN+rVV10's own forces, to 0.03 eV/Å unless a doubt says otherwise, by our optimiser, in which a learned potential only chooses the next point. Each energy is then a single point with a search for lower electronic states, magnetic ones included. The values in HSE06-D3(BJ), rev-vdW-DF2 and RPBE are such single points on r²SCAN+rVV10's structures, and not those methods' own minima or saddles. RPBE has no dispersion term, so can put a state that dispersion binds, as it does a large adsorbed molecule, far too high.", "search": "Paths were searched with the potential PET-MAD (PET-MAD-S 1.6, learned from r²SCAN without spin), with D3(BJ) added. From 16 choices of reacting atoms it relaxed 101 poses with the bonds half made, tried to climb from 17 of them to saddles, and drove the bonds from 10 other starts, and found 10 paths, repeats included. The choices were of these sorts: the group's Cl moves to a surface Ge atom that is two bonds from its site, and its Si atom bonds to a surface Si atom that is bonded to its site; the group's Cl moves to a surface Ge atom that is two bonds from its site, and its Si atom bonds to a surface Si atom that is two bonds from its site; the group's Cl moves to a surface Ge atom that is two bonds from its site, and its Si atom bonds to a surface Si atom that is three or more bonds from its site; the group's Cl moves to a surface Ge atom that is two bonds from its site, and its Si atom bonds to a surface Ge atom that is three or more bonds from its site; the group's Cl moves to a surface Si atom that is two bonds from its site, and its Si atom bonds to a surface Si atom that is bonded to its site; the group's Cl moves to a surface Si atom that is two bonds from its site, and its Si atom bonds to a surface Ge atom that is two bonds from its site; the group's Cl moves to a surface Si atom that is two bonds from its site, and its Si atom bonds to a surface Si atom that is three or more bonds from its site; the group's Cl moves to a surface Si atom that is two bonds from its site, and its Si atom bonds to a surface Ge atom that is three or more bonds from its site; and 8 more. 3 of the lowest paths were then tried in DFT. The record gives one that runs downhill from the gas if there is one, and otherwise the lowest, preferring those without side reactions. Each saddle has a negative curvature in DFT, and was followed down on both sides. A lower path, or another reaction altogether, may exist.", "zero_point_terms": "They are harmonic, from the vibrations of 13 atoms at and around the reacting bonds, with all the others held. Each is for r²SCAN+rVV10's own states, and needn't suit a method whose value is between others.", "warnings": "The optimiser's points go through the program's interface for dynamics, which can warn of a trajectory's energy whenever the search jumps to an unrelated structure. A real change of electronic state at a given structure shows against its single point, and is then listed as a doubt."}, "known_errors": ["This sort of step missed our check against measurements. Against a barrier that we estimated from the measured lifetime of SiH₃ on Si(001) and an assumed prefactor, with zero-point terms added and the lowest of our mechanisms, r²SCAN+rVV10 was 0.34 eV too low (36% of its size). On the same structures the error was 0.34 eV (37%) in HSE06-D3(BJ), 0.53 eV (56%) in rev-vdW-DF2, 0.40 eV (43%) in RPBE.", "In 94 random steps of this kind, a second search with two to four times the tries found a path more than 0.1 eV lower, or one with no barrier, in 6, where barriers averaged 1.0 eV. Six slower ones hadn't ended, and neither search can find a mechanism that wasn't among its routes.", "On our structures, mostly of non-metals, VASP's single points repeated 133 of r²SCAN+rVV10's barriers to 0.008 eV on average (1% of their mean size), and 159 reaction energies to 0.012 eV (1%). A finer k-mesh moved such values by under 0.01 eV on average (under 1%), and by 0.17 eV at most.", "Energies are electronic ones, extrapolated to no smearing, with no zero-point, thermal or entropy terms and no spin–orbit coupling. They hold for this slab and coverage, and the slab's size wasn't varied for this case."], "doubts": ["Some of these results are doubtful; see the notes after them."], "reacting_bonds": {"site_and_mechanism": "the group's Cl moves to a surface Si atom that is two bonds from its site, and its Si atom bonds to a surface Ge atom that is two bonds from its site", "bonds_to_form": ["Cl149–Si15", "Si146–Ge7"], "bonds_to_break": ["Si146–Cl149"]}, "outcome": "One saddle was found on the path.", "values": [{"quantity": "barrier", "definition": "The energy of the saddle less that of the surface before the step.", "eV": {"r²SCAN+rVV10": 0.77, "HSE06-D3(BJ)": 0.76, "rev-vdW-DF2": 0.69, "RPBE": 0.75}, "agreement": "The slab's 3 methods with dispersion span 0.08 eV, or 10% of r²SCAN+rVV10's value.", "zero_point_term_to_add_eV": {"r²SCAN+rVV10": -0.02}}, {"quantity": "reverse barrier", "definition": "The energy of the saddle less that of the path's end.", "eV": {"r²SCAN+rVV10": 0.84, "HSE06-D3(BJ)": 0.73, "rev-vdW-DF2": 0.38, "RPBE": 0.45}, "agreement": "The slab's 3 methods with dispersion span 0.46 eV, or 55% of r²SCAN+rVV10's value.", "zero_point_term_to_add_eV": {"r²SCAN+rVV10": -0.03}}, {"quantity": "reaction energy", "definition": "The energy of the path's end less that of the surface before the step. It's negative where the step releases energy. The product is the minimum in which this path ends, relaxed again from a start with unpaired spins, and may not be the lowest.", "eV": {"r²SCAN+rVV10": -0.08, "HSE06-D3(BJ)": 0.03, "rev-vdW-DF2": 0.32, "RPBE": 0.3}, "agreement": "The slab's 3 methods with dispersion disagree on the sign, and span 0.40 eV. RPBE, without dispersion, has the opposite sign to r²SCAN+rVV10.", "zero_point_term_to_add_eV": {"r²SCAN+rVV10": 0.01}}, {"quantity": "reaction energy to the lowest product found", "definition": "The same equation's energy, to the lowest product of a separate search over sites and conformers, which a learned potential proposed and DFT relaxed. No path to that product was calculated. This case's series take this value. Its route or site, before it relaxed: the group's Cl moves to a surface Si atom that is three or more bonds from its site, and its Si atom bonds to a surface Si atom that is two bonds from its site. In it Si8 is bonded to Cl148, Ge24, Ge20 and Ge7; Si15 is bonded to Si27, Si31, Si146 and Ge16; Si146 is bonded to Cl149, Cl147, Si11 and Si15; Cl148 is bonded to Si8.", "eV": {"r²SCAN+rVV10": -0.52, "HSE06-D3(BJ)": -0.47, "rev-vdW-DF2": -0.42, "RPBE": -0.42}, "agreement": "The slab's 3 methods with dispersion agree on the sign, and span 0.10 eV, or 19% of r²SCAN+rVV10's value. RPBE, without dispersion, has the same sign as r²SCAN+rVV10."}], "rate_constants": {"about": "log₁₀ of rates in s⁻¹ over one saddle at one site, by harmonic transition-state theory. Each takes its method's energies, and r²SCAN+rVV10's quantum vibrations of the atoms that the zero-point terms cover, with those under 50 cm⁻¹ raised to that. The spread is that of the methods with dispersion. It isn't the whole error, since tunnelling, other paths, anharmonic motion and the other atoms' entropy are left out. None is given where a barrier is too low for the theory, or from a molecule that the method binds by under 3kT. They haven't been checked against measurements, and aren't rates of growth or etching.", "tables": [{"of": "From the surface before the step over the saddle.", "rates": [{"celsius": 400, "log10_per_second": {"r²SCAN+rVV10": 7.4, "HSE06-D3(BJ)": 7.5, "rev-vdW-DF2": 8.0, "RPBE": 7.6}, "spread_in_decades": 0.6}, {"celsius": 600, "log10_per_second": {"r²SCAN+rVV10": 8.8, "HSE06-D3(BJ)": 8.8, "rev-vdW-DF2": 9.2, "RPBE": 8.9}, "spread_in_decades": 0.4}, {"celsius": 800, "log10_per_second": {"r²SCAN+rVV10": 9.6, "HSE06-D3(BJ)": 9.6, "rev-vdW-DF2": 9.9, "RPBE": 9.7}, "spread_in_decades": 0.3}, {"celsius": 1000, "log10_per_second": {"r²SCAN+rVV10": 10.1, "HSE06-D3(BJ)": 10.2, "rev-vdW-DF2": 10.4, "RPBE": 10.2}, "spread_in_decades": 0.3}]}, {"of": "Backwards from the path's end over the saddle.", "rates": [{"celsius": 400, "log10_per_second": {"r²SCAN+rVV10": 7.1, "HSE06-D3(BJ)": 8.0, "rev-vdW-DF2": 10.6, "RPBE": 10.1}, "spread_in_decades": 3.5}, {"celsius": 600, "log10_per_second": {"r²SCAN+rVV10": 8.6, "HSE06-D3(BJ)": 9.2, "rev-vdW-DF2": 11.3, "RPBE": 10.9}, "spread_in_decades": 2.7}, {"celsius": 800, "log10_per_second": {"r²SCAN+rVV10": 9.5, "HSE06-D3(BJ)": 10.0, "rev-vdW-DF2": 11.7, "RPBE": 11.3}, "spread_in_decades": 2.2}, {"celsius": 1000, "log10_per_second": {"r²SCAN+rVV10": 10.1, "HSE06-D3(BJ)": 10.6, "rev-vdW-DF2": 12.0, "RPBE": 11.7}, "spread_in_decades": 1.9}]}]}, "notes": ["HSE06-D3(BJ)'s values are less sure, since the program warned of the surface before the step, the saddle and the path's end (dispersion reference change)."], "states": {"about": "All of these are r²SCAN+rVV10's, unless a key names another method. An atom's number is its place in the cell, and a bonded neighbour is any atom within about 1.3 times the sum of the covalent radii, which at a saddle can be a mere contact. Energies count from the surface before the step, with any arriving gas far away. An imaginary wavenumber is from DFT's curvature along a direction that the optimiser's model gave, so its size is a lower limit. Bader's charges are left out where their basins were doubtful, and on a slab with covalent bonds between like atoms, where their signs can mislead. Löwdin's are on another scale, and are too positive by the electrons that their orbitals miss, as their mean shows. Atoms' moments are Hirshfeld's. A slab's gap and edges are those of the whole thin slab at its k-points, surface states and underside included, so they aren't the material's own. Those points omit Γ, so they can overstate even the slab's gap, and serve only to compare states. The dipole is the whole cell's, and is positive where its positive end is on top.", "in_order": [{"state": "the surface before the step", "is": "a minimum", "energy_eV": 0.0, "lengths_Å": {"Cl149–Si15": 3.69, "Si146–Ge7": 4.59, "Si146–Cl149": 2.05}, "bonded_neighbours_Å": {"Ge7": "Si8 2.43, Ge19 2.51, Ge23 2.52", "Si15": "Si31 2.32, Si27 2.33, Ge16 2.41", "Si146": "Cl148 2.04, Cl149 2.05, Cl147 2.06, Si11 2.32", "Cl149": "Si146 2.05"}, "loewdin_charges_e": {"Ge7": -0.1, "Si15": 0.27, "Si146": 0.93, "Cl149": -0.21, "mean of all atoms": 0.04}, "gap_eV": {"r²SCAN+rVV10": 0.82, "HSE06-D3(BJ)": 1.2}, "band_edges_from_the_vacuum_eV": {"r²SCAN+rVV10": {"highest_filled": -5.39, "lowest_empty": -4.57}, "HSE06-D3(BJ)": {"highest_filled": -5.55, "lowest_empty": -4.35}}, "dipole_e_Å": -0.39}, {"state": "the path's start", "is": "a minimum", "energy_eV": 0.0, "lengths_Å": {"Cl149–Si15": 3.68, "Si146–Ge7": 4.6, "Si146–Cl149": 2.05}}, {"state": "the saddle", "is": "a saddle", "energy_eV": 0.77, "lengths_Å": {"Cl149–Si15": 2.11, "Si146–Ge7": 3.55, "Si146–Cl149": 4.31}, "angles_deg": {"Si146–Cl149–Si15": 91, "Cl149–Si146–Ge7": 159}, "imaginary_wavenumber_per_cm": 69, "bonded_neighbours_Å": {"Ge7": "Si8 2.43, Ge23 2.52, Ge19 2.52", "Si15": "Cl149 2.11, Si27 2.35, Si31 2.36, Ge16 2.50", "Si146": "Cl148 2.01, Cl147 2.02, Si11 2.26", "Cl149": "Si15 2.11"}, "loewdin_charges_e": {"Ge7": -0.17, "Si15": 0.37, "Si146": 0.85, "Cl149": -0.27, "mean of all atoms": 0.04}, "gap_eV": {"r²SCAN+rVV10": 0.74, "HSE06-D3(BJ)": 1.12}, "dipole_e_Å": -0.13}, {"state": "the path's end", "is": "a minimum", "energy_eV": -0.08, "lengths_Å": {"Cl149–Si15": 2.08, "Si146–Ge7": 2.47, "Si146–Cl149": 5.7}, "bonded_neighbours_Å": {"Ge7": "Si8 2.43, Si146 2.47, Ge23 2.44, Ge19 2.50", "Si15": "Cl149 2.08, Si31 2.35, Si27 2.35, Ge16 2.44", "Si146": "Cl148 2.05, Cl147 2.07, Si11 2.41, Ge7 2.47", "Cl149": "Si15 2.08"}, "loewdin_charges_e": {"Ge7": -0.06, "Si15": 0.4, "Si146": 0.72, "Cl149": -0.23, "mean of all atoms": 0.04}, "moments_muB": {"cell": 0.0, "Si8": 0.6, "Ge16": -0.55}, "gap_eV": {"r²SCAN+rVV10": 0.76, "HSE06-D3(BJ)": 1.13}, "dipole_e_Å": -0.44}]}, "structures": {"about": "Positions in Å of the reacting groups and the atoms that hold them, with the vacuum along +z. The slab is periodic in its plane, so two bonded atoms may be printed a cell apart. The minima and saddles are r²SCAN+rVV10's.", "the path's start": "Ge7 8.29 3.83 15.81; Si8 10.53 3.82 14.88; Si11 8.45 7.75 15.24; Si15 8.87 11.54 14.85; Ge16 11.13 11.59 15.68; Ge19 7.78 2.01 14.15; Ge23 7.81 5.69 14.19; Si27 7.84 9.63 13.99; Si31 7.81 13.43 14.03; Si146 7.54 8.09 17.35; Cl147 5.49 8.10 17.20; Cl148 8.07 6.68 18.72; Cl149 8.09 9.93 18.08", "the saddle": "Ge7 8.31 3.83 15.79; Si8 10.56 3.81 14.89; Si11 8.55 7.77 15.06; Si15 8.59 11.52 15.30; Ge16 11.05 11.58 15.74; Ge19 7.78 1.98 14.16; Ge23 7.84 5.64 14.10; Si27 7.83 9.72 13.98; Si31 7.84 13.36 14.03; Si146 7.61 7.09 17.01; Cl147 5.61 6.95 17.23; Cl148 8.52 6.42 18.68; Cl149 7.50 11.41 17.10", "the path's end": "Ge7 8.50 4.08 15.43; Si8 10.92 3.86 15.28; Si11 8.48 7.57 15.31; Si15 8.45 11.53 15.29; Ge16 10.89 11.55 15.30; Ge19 7.73 2.01 14.27; Ge23 7.89 5.81 13.82; Si27 7.81 9.57 14.16; Si31 7.83 13.42 14.02; Si146 7.85 5.92 16.94; Cl147 5.80 5.96 17.20; Cl148 8.70 5.96 18.81; Cl149 7.63 11.61 17.20"}, "notes_on_the_results": {"doubts": ["A further relaxation, which began with an unpaired electron on each lone dangling bond, lowered the path's end by 0.07 eV in r²SCAN+rVV10, and the values use that form. The way to it wasn't calculated, and any other state with two such bonds may be too high by about as much.", "The program warned of the lowest product in HSE06-D3(BJ) (dispersion reference change)."]}, "run_times": ["relaxations with the learned potential PET-MAD and D3(BJ) (149 atoms): 40 s on 8 vCPUs (AMD EPYC).", "r²SCAN+rVV10 relaxation in our DFT code, with the learned potential PET-MAD choosing the steps, 15 runs (149 to 151 atoms): 77 to 549 s each on 16 vCPUs (AMD EPYC, Intel Xeon).", "r²SCAN+rVV10 single point in our DFT code, with a search for lower electronic states, 15 runs (149 atoms): 210 to 694 s each on 16 vCPUs (AMD EPYC, Intel Xeon, Intel Xeon 6975P-C).", "search for the step's paths with the learned potential PET-MAD and D3(BJ) (149 atoms): 1,648 s on 16 vCPUs (Intel Xeon).", "r²SCAN+rVV10 search for saddles and their ends in our DFT code, with the learned potential PET-MAD choosing the steps (149 atoms): 1,269 s on 16 vCPUs (AMD EPYC).", "rev-vdW-DF2 single point in our DFT code, with a search for lower electronic states, 2 runs (149 atoms): 105 to 310 s each on 16 vCPUs (AMD EPYC, Intel Xeon).", "RPBE single point in our DFT code, with a search for lower electronic states, 2 runs (149 atoms): 84 to 136 s each on 16 vCPUs (AMD EPYC, Intel Xeon).", "HSE06-D3(BJ) single point in our DFT code, with a search for lower electronic states (149 atoms): 42 s on one H100.", "rev-vdW-DF2 single points on 2 structures in our DFT code, with a search for lower electronic states (149 atoms): 752 s on 16 vCPUs (Intel Xeon).", "RPBE single points on 2 structures in our DFT code, with a search for lower electronic states (149 atoms): 247 s on 16 vCPUs (AMD EPYC).", "HSE06-D3(BJ) single points on 2 structures in our DFT code, with a search for lower electronic states (149 atoms): 62 s on one H100.", "r²SCAN+rVV10 force constants by finite differences in our DFT code, 3 runs (149 atoms): 1,083 to 8,205 s each on 16 vCPUs (AMD EPYC, Intel Xeon).", "search for the lowest product with the learned potential PET-MAD and D3(BJ) (149 atoms): 572 s on 16 vCPUs (AMD EPYC).", "HSE06-D3(BJ) single point in our DFT code, with a search for lower electronic states (149 atoms): 1,500 s on 16 vCPUs (Intel Xeon)."]}